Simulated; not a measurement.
{"formula": "MnPt4Cu4", "space_group": "I4/mmm", "property": "optical response and colour of a metal", "method": {"name": "r²SCAN", "program": "dft", "known_error": "In our tests on 21 metals, its reflectance near 633 nm missed the measured one by 4 percentage points in the median, but by 19 to 28 in copper, TiN and AuAl₂, and in an earlier test by 38 in VN."}, "notes": ["The spectrum is that of independent particles, without local fields or spin–orbit coupling. The free electrons' damping isn't calculated, but taken as 0.1 eV. The transitions between bands are smeared by 0.1 eV, and their lifetimes, which would smooth peaks and dips, are left out.", "A reflectance is a flat surface's at normal incidence, and the colour is that of its mirror reflection in daylight. They and ε are means over polarisations. The film is free-standing and has that mean ε, and the sunlight is AM1.5G. The sphere is far smaller than the wavelength, and a value for a range is a mean over photon energy.", "r²SCAN puts the filled d bands of Cu too high, so any transitions from them begin too low, in a true metal by some tenths of an eV. These are the figures of the magnetic order that is given, and can change much with that order. The plasma energy and colour can be far off if the moments are false.", "The lowest plasmon is taken as the first energy at which ε₁ rises through zero with an ε₂ under 2, or under 5 if that zero is sharp.", "The remaining notes are on the crystal's structure and ground state.", "r²SCAN can give a metal moments that are too large, or that the real one lacks, and can choose the wrong order."], "values": {"unscreened_plasma_energy_of_free_electrons_eV": 6.0, "least_unscreened_plasma_energy_over_polarisations_eV": 5.73, "polarisation_of_plasmon_and_onset": "along c", "lowest_plasmon_eV": null, "interband_onset_eV": null, "reflectance_percent": {"450 nm": 56, "550 nm": 61, "633 nm": 63, "650 nm": 64}, "permittivity_at_633_nm": {"ε1": -8.3, "ε2": 22}, "interband_ε2": {"0.5 eV": 50, "0.75 eV": 37, "1 eV": 35, "1.25 eV": 29, "1.5 eV": 28, "2 eV": 21, "3 eV": 14, "5 eV": 5.8}, "plasmonic_quality_−ε1/ε2_at_633_nm": 0.37, "colour_CIELAB": {"L*": 82, "a*": 1, "b*": 4, "C*": 4}, "sunlight_absorbed_by_an_opaque_piece_percent": 34, "daylight_through_a_10_nm_film_percent": 22, "width_of_hyperbolic_range_eV": 0.0, "absorption_of_a_small_sphere_in_water_um2_per_um3": {"400 to 700 nm": 15, "700 to 1350 nm": 4.4}, "mean_interband_ε2_from_800_to_2500_nm": 35}, "structure": {"cell": {"a": 8.006, "c": 3.803}, "sites": [["Mn", "2a", 0, 0, 0], ["Pt", "8i", 0.3223, 0, 0], ["Cu", "8h", 0.3337, 0.3337, 0]], "relaxed_in": "r²SCAN", "starting_structure": "a calculated one from the Alexandria database"}, "ground_state": {"method": "r²SCAN", "program": "dft", "energy_above_hull_meV_per_atom": 62, "magnetic_order": "ferromagnetic"}, "notes_on_the_results": {"notes": ["The free electrons' plasma energy is 6.00 eV (5.7 across c and 6.5 along c). The plasmon is given for light polarised along c, where the crystal conducts best. That polarisation's ε₁ first rises through zero at 5.77 eV, but with an ε₂ of 5.0 that is too damped to count as a plasmon. That polarisation has no plasmon up to 24 eV.", "For light polarised along c, the ε₂ of the transitions between bands is already over 1 at 0.3 eV, the lowest energy that is looked at, so no onset is given.", "At 633 nm, depending on the polarisation, it reflects 62% across c and 66% along c, a contrast of 3 points by the unrounded values.", "The absorption of a small sphere of it in water has no strong, clear peak between 0.5 and 5 eV, but rises to 80 μm² per μm³ by 5 eV. The sphere's plasmon needs ε₁ near −3.5 and a small ε₂.", "From 5.77 eV to 6.02 eV, ε₁ is negative for one polarisation and positive for another, and that is the widest of several such stretches. But to count as hyperbolic it has to be larger in size than ε₂ in both, and no such range is 0.05 eV wide. Within that stretch it comes nearest at 5.92 eV, where ε is −0.88 + 5.1i across c and 0.29 + 5.4i along c."]}, "run_times": {"this_property": ["r²SCAN single point with independent-particle optics (9 atoms, 648 k-points, 150 bands, k·p interpolation between the k-points, spin-polarised): 5.4 min on 4 vCPUs (AMD EPYC)."]}}